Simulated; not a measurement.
{"step": "AlF2* → AlF* + F*", "face": "NiAl(110)", "about": "Part of a network of reactions for the thermal atomic layer deposition of NiAl on itself. The slab was cut from the crystal at rev-vdW-DF2's lattice (a = 2.881 Å), and is 6.2 Å thick, with its lowest 50% of atoms held and Al and Ni outermost. In rev-vdW-DF2 it had the lowest surface energy of 8 endings of 5 low-index faces that aren't polar, each in its smallest cell, at chemical potentials midway between those of the film's equilibria with its two neighbouring solids. In rev-vdW-DF2's tests of this slab with Cl, CO and an adatom, a finer k-mesh than the energies' moved an energy of adsorption by up to 0.02 eV (1.2%), a wider cell (where the site was the same) by 0.01 eV (1.1%), and more held layers by 0.04 eV (2.9%), where the percentages are of those energies' mean size.", "method": "Plane-wave PAW DFT in our DFT code. rev-vdW-DF2 made the structures and vibrations, from starts that learned potentials proposed, and r²SCAN+rVV10, optB88-vdW and RPBE are single points on those structures. optB88-vdW is close kin to rev-vdW-DF2, so their agreement shows little, and RPBE has no dispersion, so it binds large fragments too weakly. A star marks what is adsorbed. Each fragment is alone in its cell on a clean face, where a film that grows is crowded and rough. Energies are electronic, with no zero-point energy unless they say so. The slab is Al32Ni32, with its lowest 32 atoms held, in a cell of 0.94 nm² by 22.5 Å, with a dipole correction. Its k-mesh is 2×2 shifted for structures and 3×3 for energies, which are extrapolated from a Gaussian smearing of 0.2 eV. Each energy had a search for lower electronic states. rev-vdW-DF2's also tested for a magnet, and the other methods have spin only where it found one. Wavenumbers are with the slab held still, so by the reduced mass the stretch of a bond to one of its atoms is too low, by up to about half where that atom is much the lighter. Reactants and products are each at their lowest found, and apart, from runs that aren't among those timed here. Atoms count as bonded within 1.22 times the sum of their covalent radii plus 0.1 Å, and hollows of different stacking aren't told apart.", "search": "The learned potential PET-MAD began 18 scans and 40 guesses with the bonds half made, and refined the lowest, which it also tried at 24 other places. Another learned potential climbed from 32 copies of the lowest tops. DFT tried 2 of the lowest paths, and a lower one may exist. Moves between sites and conformers are taken to be faster than the step. One calculator jumped between all these structures, which is the likely cause of any warning on its trajectory's energy.", "known_errors": ["Against 15 barriers of small molecules on Ru, Rh, Ir and NiAl, derived from measurements (three are those of functionals that match molecular beams, one of them RPBE), the mean absolute error was 0.41 eV (46% of the mean size) in rev-vdW-DF2, 0.50 (55%) in r²SCAN+rVV10, 0.35 (39%) in optB88-vdW and 0.16 (18%) in RPBE. On average rev-vdW-DF2 put the 7 from the gas 0.56 eV (77%) too low, the 5 splittings on the surface 0.29 eV (31%) too low and the 3 recombinations 0.28 eV (22%) too high. In rev-vdW-DF2, 29 differences between them of over 0.2 eV (0.87 on average) were 58% off, and 86% had the right sign. So rev-vdW-DF2 missed our pass mark (0.2 eV and 25%, with differences under 50% off and 85% right in sign). RPBE met it. Trends between faces are barely tested. No measured case had a halogen, a precursor or a large ligand, or was on Mo or a silicide.", "In all 26 whole reactions that were checked against tabulated enthalpies (of metal halides, carbonyls and RuO₄), all four methods put the way from the gaseous precursor to the film too far uphill, by a mean 1.6 to 1.9 eV a molecule (47% to 57% of the mean size). Their spread doesn't show this error, and how it's shared among the steps is unknown.", "A random 162 steps were searched again on PET-MAD alone, about three times as hard and from another seed. In rev-vdW-DF2 its top was over 0.1 eV lower (about 14% of a typical barrier) in 24, and that much higher in 11. Only 10 of the lower ones were converged saddles that lead to the products, and those were at most 0.5 eV lower.", "As a test of the program alone, VASP made r²SCAN+rVV10 single points on the same structures for 1099 steps of smaller fragments without spin. Its barriers differed from our DFT code's by a mean 0.004 eV (0.6% of their mean size), and by at most 0.03."], "outcome": "The top is a saddle that was converged on DFT's forces, with a negative curvature along its mode. DFT relaxations from its two sides gave the structures before and after it. Those could stop at 0.05 eV/Å, so either may be a shelf and no true minimum.", "top_above_the_reactants_eV": {"rev-vdW-DF2": 0.82, "r²SCAN+rVV10": 0.95, "optB88-vdW": 0.8, "RPBE": 0.75, "range": "0.20 eV, 24% of their mean size (0.15 eV without RPBE)"}, "reaction_energy_eV": {"rev-vdW-DF2": 0.82, "r²SCAN+rVV10": 0.92, "optB88-vdW": 0.8, "RPBE": 0.72, "range": "0.20 eV, 25% of their mean size (0.12 eV without RPBE)", "signs": "agree"}, "rates": {"about": "By transition-state theory, at kT/h over the highest in free energy of the top and the two sides, with no tunnelling, diffusion or count of equivalent paths. Where two fragments meet, a constant is per site, and is to be multiplied by both coverages. The adsorbate's atoms vibrate harmonically on a rigid slab, with imaginary modes and those under 50 cm⁻¹ raised to that, which understates the entropy of what is loosely bound.", "°C": [200, 300, 400], "forward": {"rev-vdW-DF2_zero_point_change_to_the_top_eV": -0.02, "rev-vdW-DF2_prefactor_over_the_top_at_300_°C_per_s": "1.0e+13", "log10_rate_constant_per_s": {"rev-vdW-DF2": [4.5, 6.0, 7.1], "r²SCAN+rVV10": [3.1, 4.9, 6.1], "optB88-vdW": [4.7, 6.2, 7.2], "RPBE": [5.2, 6.6, 7.6], "range": [2.1, 1.7, 1.5], "range_without_RPBE": [1.6, 1.3, 1.1]}}, "backward": {"rev-vdW-DF2_zero_point_change_to_the_top_eV": -0.01, "rev-vdW-DF2_prefactor_over_the_top_at_300_°C_per_s": "2.1e+12", "log10_rate_constant_per_s": {"rev-vdW-DF2": [12.4, 12.4, 12.4], "r²SCAN+rVV10": [12.1, 12.1, 12.2], "optB88-vdW": [12.4, 12.4, 12.4], "RPBE": [12.1, 12.1, 12.2], "range": [0.3, 0.3, 0.2], "range_without_RPBE": [0.3, 0.3, 0.2]}}}, "in_rev-vdW-DF2": {"apart": {"AlF2*": "Al to 2 Al and 2 Ni; F to 1 Al", "AlF*": "Al to 2 Al and 2 Ni", "F*": "F to 1 Al"}, "along_the_path": {"before": {"eV_against_the_top_on_the_structures_mesh": -0.83, "parting_Al1–F3_Å": 1.8, "bonded": "Al to 2 Al and 2 Ni; F to 1 Al"}, "top": {"eV_against_the_top_on_the_structures_mesh": 0.0, "parting_Al1–F3_Å": 2.85, "bonded": "Al to 2 Al and 2 Ni; F to 1 Al"}, "after": {"eV_against_the_top_on_the_structures_mesh": -0.01, "parting_Al1–F3_Å": 3.38, "bonded": "Al to 2 Al and 2 Ni; F to 1 Al"}}, "at_the_top": {"bonds_to_the_slab_Å": {"Al1–Ni(s)": [2.31, 2.45], "Al1–Al(s)": [2.78, 2.88], "F3–Al(s)": [1.72]}, "own_bonds_Å": {"Al1–F2": 1.65}, "bader_charge_e": -0.14, "bader_charges_e": {"Al1": 1.62, "F2": -0.86, "F3": -0.9}, "work_function_eV": {"clean": 4.89, "with_it": 5.65}, "d_band_centre_of_the_bonded_atoms_when_clean_eV": -1.53, "largest_move_of_a_slab_atom_Å": 0.34, "wavenumbers_cm-1": "40i 68 81 97 133 160 227 513 840", "structure_Å": "Al1 0.00 0.00 1.77; F2 -0.06 0.17 3.41; F3 0.15 -2.84 2.01; Al(s) -1.67 1.49 -0.05; Al(s) 1.83 -0.96 -0.09; Ni(s) 0.86 1.35 -0.08; Ni(s) -0.79 -0.86 -0.21; Al(s) 0.07 -3.25 0.34"}}, "run_times": ["a search for a fragment's poses with the learned potential PET-MAD (67 atoms): 433 s on 16 vCPUs (AMD EPYC).", "a search for a step's saddles with the learned potential PET-MAD (67 atoms): 1,188 s on 16 vCPUs (AMD EPYC).", "rev-vdW-DF2 search for a saddle and its ends in our DFT code, with the learned potential PET-MAD choosing the steps (67 atoms): 518 s on 16 vCPUs (AMD EPYC).", "rev-vdW-DF2 relaxation of a slab in our DFT code (64 atoms): 23 s on 16 vCPUs (AMD EPYC).", "rev-vdW-DF2 single point on a slab in our DFT code, with a search for lower electronic states, 3 runs (64 to 67 atoms): 11 to 201 s each on 16 vCPUs (AMD EPYC).", "r²SCAN+rVV10 single point on a slab in our DFT code, with a search for lower electronic states, 2 runs (64 to 67 atoms): 71 to 93 s each on 16 vCPUs (AMD EPYC).", "optB88-vdW single point on a slab in our DFT code, with a search for lower electronic states, 2 runs (64 to 67 atoms): 18 to 39 s each on 16 vCPUs (AMD EPYC).", "RPBE single point on a slab in our DFT code, with a search for lower electronic states, 2 runs (64 to 67 atoms): 17 to 31 s each on 16 vCPUs (AMD EPYC).", "searches for saddles and their ends with a learned potential, and not DFT (67 atoms): 4 s on one shared H100.", "rev-vdW-DF2 force constants of an adsorbate by finite differences in our DFT code (67 atoms): 201 s on 16 vCPUs (AMD EPYC)."]}